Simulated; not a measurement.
{"formula": "MnAsSe", "space_group": "Pmn2_1", "property": "magnetic ordering temperature, exchange couplings and magnons", "method": {"name": "r²SCAN linear response, with a classical Monte Carlo", "program": "The DFT code and UppASD 6.0.2"}, "notes": ["These values belong to the calculated collinear order, which may well not be the real one, and another order would have others.", "The spins are turned slightly, with all the electrons free to relax, and the energy is mapped on E = −Σ J e·e over pairs of unit vectors, so a positive J favours parallel spins.", "The model leaves out anisotropy, which can hold a collinear order against a small gain.", "The Curie–Weiss temperature is much rougher than an ordering temperature, and can have the wrong sign where couplings compete.", "A coupling's neighbours are the number of such pairs that an atom of its first site has, on average.", "The remaining notes are on the crystal's structure and ground state.", "r²SCAN can give a metal moments that are too large, or that the real one lacks, and can choose the wrong order.", "r²SCAN's large moments on Mn made several metals' volumes over 5% too large in our tests."], "caution": "Some of these results are doubtful; see the notes after them.", "values": {"neel_temperature_K": null, "mean_field_temperature_K": null, "curie_weiss_temperature_K": 527, "model_keeps_the_order": false, "magnon_bandwidth_meV": null, "mean_spins_with_what_they_induce_μB": {"Mn": 3.8}, "chief_couplings": [{"pair": "Mn–Mn", "distance_Å": 3.82, "neighbours": 2, "spins": "parallel", "J_meV": 27.1}, {"pair": "Mn–Mn", "distance_Å": 4.47, "neighbours": 4, "spins": "parallel", "J_meV": 21.8}, {"pair": "Mn–Mn", "distance_Å": 4.5, "neighbours": 4, "spins": "opposed", "J_meV": 3.5}, {"pair": "Mn–Mn", "distance_Å": 5.13, "neighbours": 2, "spins": "opposed", "J_meV": -4.0}, {"pair": "Mn–Mn", "distance_Å": 6.27, "neighbours": 2, "spins": "parallel", "J_meV": -4.5}, {"pair": "Mn–Mn", "distance_Å": 7.35, "neighbours": 4, "spins": "parallel", "J_meV": 4.0}, {"pair": "Mn–Mn", "distance_Å": 7.64, "neighbours": 2, "spins": "parallel", "J_meV": 5.9}]}, "structure": {"cell": {"a": 3.822, "b": 5.132, "c": 6.274}, "sites": [["Mn", "2a", 0, 0.2527, 0], ["As", "2a", 0, 0.4442, 0.3793], ["Se", "2a", 0, 0.0663, 0.614]], "relaxed_in": "r²SCAN", "starting_structure": "a calculated one from the Alexandria database"}, "ground_state": {"method": "r²SCAN", "program": "dft", "energy_above_hull_meV_per_atom": 168, "magnetic_order": "antiferromagnetic"}, "notes_on_the_results": {"notes": ["In this calculation it is a metal. The moment on As (0.22 μB) counts as induced, and not as a spin. Induced moments are by Hirshfeld's partitioning.", "All of one atom's couplings add up to: Mn +156 meV. In such a sum each counts as positive where it favours this order. The model fades them out between 12 and 24 Å, and each sum is of the faded ones, though the chief couplings are given whole. In the model, parallel spins lie 9.9 meV per spin above this order, with the structure held.", "Cooled in UppASD, the model ends in a spiral or canted state, 11 meV per spin below this order. That gain is 12.8% of the cooled state's energy. In that state the Mn–Mn pairs at 4.50 Å that are opposed in this order have a mean cosine of +0.41, and the Mn–Mn pairs at 7.03 Å that are opposed in this order have a mean cosine of +0.41.", "In a classical Monte Carlo (UppASD) the cooled state orders at 501 K, against 693 K in mean field. Since that state isn't the collinear order that was calculated, neither of its temperatures is given as a value. Couplings from small turns may not hold so far from the calculated order, so they suggest only that turning some spins would lower it.", "The response is on a k-mesh of 416 points, with a smearing of 0.1 eV.", "A metal's distant couplings converge slowly. In our test on 142 metals of up to 16 atoms, by the force theorem, a k-mesh 1.5 times as fine, with the couplings faded out by 36 Å, changed the mean-field temperature by a median 1%. It changed those stiffnesses and magnon speeds that we would give as values by a median 3%, and one in ten by over 14%, and it reversed the order's stability against small turns in 9 of the metals.", "The remaining notes are on the crystal's structure and ground state.", "The crystal's relaxation moved far from the starting structure."]}, "run_times": {"this_property": ["r²SCAN single point (12 atoms, 60 k-points, spin-polarised, light settings): 13 s on 4 vCPUs (AMD EPYC).", "r²SCAN single point with exchange couplings (12 atoms, 416 k-points, spin-polarised): 6.7 min on 16 vCPUs (Intel Xeon).", "UppASD, classical Heisenberg Monte Carlo temperature scan with the model's ground state (4 spins and 1,844 couplings per cell, supercells of some thousands of spins): 8.1 min on 2 vCPUs (Intel Xeon).", "Together these used 2.1 vCPU-hours."]}}